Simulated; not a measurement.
{"formula": "Fe6Ge2Si", "space_group": "P-62m", "property": "magnetic moments under pressure", "method": {"name": "r²SCAN, from cells of slightly less and more volume with the shape and atoms relaxed, at 0 K", "program": "dft", "known_error": "In our tests of r²SCAN on three strongly magnetic metals, the net moment's fall with pressure was within 12% of the measured one in two of them, but three times too small in YFe₂, and in 29 crystals whose d ln m/d ln V was 1 or more, another meta-GGA found no magnetic order in half, and typically differed by a factor of two in the rest."}, "notes": ["The remaining notes are on the crystal's structure and ground state.", "r²SCAN puts the magnetic metals Cr, Fe and Co too low in energy beside many of their compounds, so one that has been made can seem unstable, most of all where that element is among its competing phases.", "r²SCAN can give a metal moments that are too large, or that the real one lacks, and can choose the wrong order."], "values": {"log_moment_slope_with_log_volume": 0.59, "hydrostatic_bulk_modulus_GPa": 172}, "structure": {"cell": {"a": 6.446, "c": 3.04}, "sites": [["Fe", "3f", 0.262, 0, 0], ["Fe", "3g", 0.6151, 0, 0.5], ["Ge", "2c", "1/3", "2/3", 0], ["Si", "1b", 0, 0, 0.5]], "relaxed_in": "r²SCAN", "starting_structure": "a calculated one from the Open Quantum Materials Database"}, "ground_state": {"method": "r²SCAN", "program": "dft", "energy_above_hull_meV_per_atom": 53, "magnetic_order": "ferromagnetic"}, "notes_on_the_results": {"notes": ["With 2% less and more volume (steps of 0.02 in ln V), and the shape and atoms relaxed, in the same magnetic order, the pressure changes by +3.61 and −3.28 GPa, which is a bulk modulus of 172 GPa. Each 1% of volume changes a by 0.25% and c by 0.51%.", "The integral of the spin density's size, which is 1.70 μB per atom, changes by −1.17% when squeezed and by +1.18% when stretched, so d ln m/d ln V is 0.59. The net moment changes by −0.097 and +0.100 μB per formula unit."]}, "run_times": {"this_property": ["r²SCAN relaxation in a fixed cell, 5 runs (9 atoms, 1,024 k-points, spin-polarised): from 18 s (1 step) to 36 s (4 steps) on 16 vCPUs (AMD EPYC), summing to 2.1 min."]}}